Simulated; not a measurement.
{"formula": "Na3Ir(NO2)6", "space_group": "R-3m", "property": "electric field gradients and quadrupole couplings", "method": {"name": "r²SCAN", "program": "dft", "known_error": "These runs use's own PAW data, which differ from the ground state's."}, "notes": ["The gradients are for atoms at rest. Vzz is the tensor's principal value of largest size. A coupling is the size of eQVzz/h, for the isotope's tabulated quadrupole moment Q (Stone, IAEA, INDC(NDS)-0833, 2021). A site's number counts its element's sites in the structure's order.", "Spin–orbit coupling is left out, which can move the gradients at and beside Ir. In our tests it moved some heavy elements' by next to nothing, and Bi's in Bi₂Se₃ by over half.", "The remaining notes are on the crystal's structure and ground state.", "In our tests on compounds of Rh, Ir, Pd, Pt or Au with oxygen or a halogen, the gap in r²SCAN was typically 30 to 50% narrower than HSE06's, which may itself be too wide."], "structure": {"cell": {"a": 7.945, "c": 14.698}, "sites": [["Na", "3a", 0, 0, 0], ["Na", "6c", 0, 0, 0.2327], ["Ir", "3b", 0, 0, 0.5], ["N", "18h", 0.1256, 0.8744, 0.5771], ["O", "18h", 0.1243, 0.8757, 0.6608], ["O", "18h", 0.1283, 0.8717, 0.1292]], "relaxed_in": "r²SCAN", "starting_structure": "a calculated one from the Materials Project"}, "values": {"sites": {"Na1": {"Vzz_1e21_V_per_m2": -0.34, "asymmetry": 0.0, "isotope": "23Na", "quadrupole_coupling_size_MHz": 0.851, "highest_NQR_line_MHz": 0.426}, "Na2": {"Vzz_1e21_V_per_m2": -0.84, "asymmetry": 0.0, "isotope": "23Na", "quadrupole_coupling_size_MHz": 2.1, "highest_NQR_line_MHz": 1.05}, "Ir": {"Vzz_1e21_V_per_m2": -0.96, "asymmetry": 0.0, "Vzz_axis": "along c", "isotope": "191Ir", "quadrupole_coupling_size_MHz": 18.9, "highest_NQR_line_MHz": 9.47}, "N": {"Vzz_1e21_V_per_m2": -6.57, "asymmetry": 0.23, "isotope": "14N", "quadrupole_coupling_size_MHz": 3.25, "highest_NQR_line_MHz": 2.62}, "O1": {"Vzz_1e21_V_per_m2": -20.5, "asymmetry": 0.59, "isotope": "17O", "quadrupole_coupling_size_MHz": 12.7, "highest_NQR_line_MHz": 3.6}, "O2": {"Vzz_1e21_V_per_m2": -20.1, "asymmetry": 0.7, "isotope": "17O", "quadrupole_coupling_size_MHz": 12.5, "highest_NQR_line_MHz": 3.47}}}, "ground_state": {"method": "r²SCAN", "program": "dft", "energy_above_hull_meV_per_atom": 72, "magnetic_order": "none"}, "notes_on_the_results": {"notes": ["By Löwdin's projections in the DFT code, Ir's d orbitals hold 7.49 electrons, and dxy + dx²−y² − (dxz + dyz)/2 − dz² is −0.14, with z along the axis of Vzz. These counts move charge from anions to cations, so they compare only between sites with like neighbours, and to about 0.03 electron. A positive imbalance makes Vzz more positive, but uneven p orbitals, which aren't counted, often outweigh it.", "The gradient at Ir is less sure than the known error says."]}, "run_times": {"this_property": ["r²SCAN single point with electric field gradients (22 atoms, 175 k-points): 19 s on 4 vCPUs (Intel Xeon).", "r²SCAN single point (22 atoms, 175 k-points): 15 s on 4 vCPUs (AMD EPYC).", "Together these used 2.3 vCPU-minutes."]}}